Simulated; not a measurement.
{"series": "Competing phases: rutile TiO₂ with 1 M for Ti and 1 interstitial M in 16 formula units, in the lowest arrangement found, stress-free", "what_changes": "M", "about": "These values are gathered from the members' own records, and the series may have further members that aren't given here. A pair of members is compared in the methods that have both. The methods disagree on it if two put it in opposite orders, each by more than any stated margin, and it's otherwise too close to tell if one is within that margin. Signs are counted likewise. A percentage is null where the mean size is within the margin. Agreement between methods doesn't show that they're right.", "quantities": [{"quantity": "the anatase phase's energy over the rutile one's, in meV per formula unit", "methods_and_checks": ["DFT in VASP at 0 K, in small ordered cells, from structures that the learned potential PET-MAD proposed. Each functional has its own relaxations, but for HSE06, which is on the r²SCAN+rVV10 structures. Of the checks against measurements that bear on such cells, r²SCAN+rVV10 passed none and missed 1, as the members' records say. A doped cell is one arrangement in one shape of cell, either of which can decide the sign of a change. Every method here puts undoped anatase, brookite and α-PbO₂-type TiO₂ below rutile, though all three are measured to lie above it."], "members": [{"member": "Be", "note": "The rutile cell is partly rebuilt, since its framework has 1 bond that the ideal phase lacks. ", "r²SCAN+rVV10": 84.4, "PBEsol": 22.1, "LDA": 52.9, "HSE06": 3.5}, {"member": "Mg", "r²SCAN+rVV10": 6.9, "PBEsol": -41.5, "LDA": -23.6, "HSE06": -67.7}, {"member": "Zn", "r²SCAN+rVV10": 12.2, "PBEsol": -40.5, "LDA": -15.1, "HSE06": -72.9}], "agreement": {"margin": 1.5, "all methods": {"on_each_member's_sign": {"agree": 1, "disagree": 2}, "on_each_pair's_order": {"agree": 2, "disagree": 1}}, "PBEsol against r²SCAN+rVV10": {"on_each_member's_sign": {"agree": 1, "disagree": 2}, "on_each_pair's_order": {"agree": 2, "disagree": 0, "too_close_to_tell": 1}, "mean_difference": -54.5, "mean_absolute_difference_as_percent_of_the_mean_size": 157.9, "mean_absolute_difference_in_changes_between_members_as_percent_of_their_mean_size": 17.9}, "LDA against r²SCAN+rVV10": {"on_each_member's_sign": {"agree": 1, "disagree": 2}, "on_each_pair's_order": {"agree": 3, "disagree": 0}, "mean_difference": -29.8, "mean_absolute_difference_as_percent_of_the_mean_size": 86.3, "mean_absolute_difference_in_changes_between_members_as_percent_of_their_mean_size": 5.4}, "HSE06 against r²SCAN+rVV10": {"on_each_member's_sign": {"agree": 1, "disagree": 2}, "on_each_pair's_order": {"agree": 2, "disagree": 1}, "mean_difference": -80.2, "mean_absolute_difference_as_percent_of_the_mean_size": 232.5, "mean_absolute_difference_in_changes_between_members_as_percent_of_their_mean_size": 13.5}}}]}